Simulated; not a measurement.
{"formula": "YPtZn", "space_group": "P-62m", "property": "Bader charges", "method": {"name": "r²SCAN, with Bader's analysis of the density", "program": "our DFT code", "known_error": "In our tests on over 100 crystals, our DFT code's and VASP's mean charges of an element differed by 0.01 e in the median, and by about 0.3 e at most, in perchlorates, where our DFT code's match a calculation with all the electrons."}, "notes": ["Sites are numbered by element in the order of the structure's list, and are given only where an element's atoms differ by 0.05 e or more.", "A Bader charge is not an oxidation state: in a salt it's usually smaller, and in an alloy it also counts how the atoms share the space.", "Our own script averages the atoms' charges, and gives any maximum of the density on a bond between two like atoms of a non-metal or metalloid to those atoms.", "Electrons between the atoms, as in an electride, count as an atom's unless the density has a maximum there.", "The values leave out spin–orbit coupling."], "caution": "The crystal's structure or ground state is in some doubt; see the notes after the results.", "structure": {"cell": {"a": 7.215, "c": 3.892}, "sites": [["Y", "3f", 0.4055, 0, 0], ["Pt", "1a", 0, 0, 0], ["Pt", "2d", "1/3", "2/3", 0.5], ["Zn", "3g", 0.7526, 0, 0.5]], "relaxed_in": "r²SCAN", "starting_structure": "a calculated one from the Open Quantum Materials Database"}, "values": {"mean_charges_e": {"Y": 1.75, "Pt": -1.79, "Zn": 0.04}, "charges_of_unlike_sites_e": {"Pt1": -1.6, "Pt2": -1.88}, "mean_basin_volumes_Å3": {"Y": 14.9, "Pt": 27.4, "Zn": 16.2}}, "ground_state": {"method": "r²SCAN", "program": "our DFT code", "energy_above_hull_meV_per_atom": 14, "magnetic_order": "none"}, "notes_on_the_results": {"notes": ["The remaining notes are on the crystal's structure and ground state.", "The crystal lies 14 meV per atom above another structure of this formula, one built by analogy with a form of ErPtZn, in space group Pnma."]}, "run_times": {"this_property": ["Our DFT code, r²SCAN single point with Bader charges (9 atoms, 637 k-points): 33 s on 4 vCPUs (AMD EPYC)."]}}